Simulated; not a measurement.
{"formula": "LaRu2B6", "space_group": "Immm", "property": "electric field gradients and quadrupole couplings", "method": {"name": "r²SCAN", "program": "dft", "known_error": "In our tests on 74 crystals, 83 quadrupole couplings of various elements lay typically 10% from the measured ones, and within 25% four times in five, though small ones can be far off."}, "notes": ["The gradients are for atoms at rest. Vzz is the tensor's principal value of largest size. A coupling is the size of eQVzz/h, for the isotope's tabulated quadrupole moment Q (Stone, IAEA, INDC(NDS)-0833, 2021). A site's number counts its element's sites in the structure's order."], "caution": "Some of these results are doubtful; see the notes after them.", "structure": {"cell": {"a": 3.323, "b": 6.56, "c": 8.519}, "sites": [["La", "2a", 0, 0, 0], ["Ru", "4j", 0.5, 0, 0.3399], ["B", "4h", 0, 0.1418, 0.5], ["B", "8l", 0, 0.2357, 0.3071]], "relaxed_in": "r²SCAN", "starting_structure": "a calculated one from the Alexandria database"}, "values": {"sites": {"La": {"Vzz_1e21_V_per_m2": 7.35, "asymmetry": 0.85, "isotope": "139La", "quadrupole_coupling_size_MHz": 36.6, "highest_NQR_line_MHz": 7.24}, "Ru": {"Vzz_1e21_V_per_m2": -3.88, "asymmetry": 0.89, "isotope": "101Ru", "quadrupole_coupling_size_MHz": 43.2, "highest_NQR_line_MHz": 11.6}, "B1": {"Vzz_1e21_V_per_m2": 0.75, "asymmetry": 0.29, "Vzz_axis": "along a", "isotope": "11B", "quadrupole_coupling_size_MHz": 0.738, "highest_NQR_line_MHz": 0.374}, "B2": {"Vzz_1e21_V_per_m2": -0.83, "asymmetry": 0.5, "Vzz_axis": "at 22° to its shortest bond (to B)", "isotope": "11B", "quadrupole_coupling_size_MHz": 0.819, "highest_NQR_line_MHz": 0.426}}}, "ground_state": {"method": "r²SCAN", "program": "dft", "energy_above_hull_meV_per_atom": 108, "magnetic_order": "none"}, "notes_on_the_results": {"notes": ["By Löwdin's projections, B1's p orbital along the axis of Vzz holds 0.83 electrons, and the two across it 0.86 each on average; B2's p orbital along the axis of Vzz holds 0.89 electrons, and the two across it 0.79 each on average. These counts move charge from anions to cations, so they compare only between sites with like neighbours, and to about 0.03 electron. In our tests an imbalance of under 0.2 electron followed the gradient poorly.", "At La and Ru, a coarser mesh of k-points may change the gradient by up to a quarter, or by 0.04 × 10²¹ V/m² where it is small.", "Where the asymmetry is near 1, Vzz's sign and axis say little."]}, "run_times": {"this_property": ["r²SCAN single point with electric field gradients, 2 runs (9 atoms): 5 s (2,160 k-points) and 9 s (5,120 k-points) on 16 vCPUs (AMD EPYC).", "r²SCAN single point (9 atoms, 1,152 k-points): 22 s on 4 vCPUs (AMD EPYC).", "Together these used 5.2 vCPU-minutes."]}}